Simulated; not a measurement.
{"film": "amorphous La₂Si₂O₇", "gas": "NH₃", "bond": "La–O", "reaction": "La–O + NH₃ → La–NH₂ + H–O", "method": "Plane-wave PAW DFT in VASP 6.6.1, at Γ, in fixed periodic cells with one molecule and no spin. The learned potential PET-MAD, with D3(BJ), proposed paths from each bond's roomiest sides, chose the bonds that DFT repeats, and chose the optimiser's steps. r²SCAN+rVV10 converged every minimum and saddle on its own forces at 400 eV, and relaxed down both sides of each saddle. Vibrations, and the energies that an outcome or a doubt quotes, are also at those settings. The other energies are single points at those structures, at 600 eV and with harder PAW datasets for most non-metals, in r²SCAN+rVV10, r²SCAN, rev-vdW-DF2 and PBE0-D3(BJ), of which the last three may prefer other structures. The top and the products were also tried as a triplet and with opposed spins, in r²SCAN+rVV10.", "cells": "The film is modelled by 6 periodic cells, with no surface, which were chosen from 8 for a low energy, a wide gap and few dangling bonds. First the learned potential PET-MAD-S 1.6 quenched them from the melt at a median of about 70 K/ps, with springs to keep hot anions from pairing. r²SCAN, in an earlier build of our DFT code, then aged each by keeping whichever of over 100 local disturbances lowered it, and r²SCAN+rVV10 relaxed it to zero stress. This record uses 3 of them, with their atoms relaxed again in VASP.", "atoms_in_a_cell": {"La": 20, "O": 70, "Si": 20}, "check_against_measurements": "These reactions missed our check against the literature, which is thin, and covers only H₂O and H₂ at Si–O, Ge–O, Si–Si and Si–N. With zero-point energies, r²SCAN+rVV10's lowest energies of reaction were 0.5 to 1.6 eV under four measured enthalpies, in silica, a sodium silicate and amorphous silicon, with one sign right. That mean error of 1.1 eV, or 530% of their size, misses both our first mark of 35% and the looser 0.3 eV that replaced it. Looking afterwards, we found each measured value between our lowest and typical ones, so these quickly made cells' most strained bonds are probably weaker than those that such measurements see. Only two of three measured orders were right, as H₂ came out harder to free from silicon than from its nitride. Two barriers met their mark of 25% on average, which says little: H₂'s release from silicon was 36% too high, and SiO₂'s typical barrier for H₂O matched a value that a model only extrapolates from the growth of cracks.", "known_errors": "In 14 such reactions of small molecules, all four functionals put the top too low against CCSD(T), by 0.16 to 0.23 eV on average (12 to 18%). So their agreement doesn't bound the error, and a rate may be 10³ to 10⁴ times too high at 25 °C, though tunnelling would raise the true one. Their energies of reaction were 0.03 to 0.05 eV off (4 to 8%). At 26 bonds in films, none of them a sulphide or selenide, our second DFT code agreed in r²SCAN+rVV10 to about 0.01 eV (1 to 2%). So did a 2×2×2 mesh, but for In₂O₃ and silicon's Si–Si, where it was 0.05 to 0.08 eV higher (3 to 13%). The search can miss the molecule's lowest pose near a bond, which leaves a barrier too low. The rest is by the learned potential. In a cell twice as wide, tops moved by 0.05 eV on average (3%) and products by 0.08 eV (13%), mostly down. The choice of random bonds leaves a typical value unsure by about 0.2 eV (11% of a top, and 27% of an energy of reaction), and a lowest value depends on these cells' few most strained bonds. The search is less sure in a film with a metal. In three of six such cases, twice the effort found a top or products 0.3 to 0.4 eV lower (about half the lowest values' mean size). It moved medians by up to 0.4 eV (45% of their mean size) for H₂O, and by up to 1.9 eV (160%) for HBr in Al₂O₃, so a large molecule's typical values in a dense film mean little.", "definitions": "The molecule H–Y splits across one of the film's bonds M–X, to give M–Y and X–H. Here M is La, X is O, and Y is the molecule's N. At a metal, Y usually ends among several cations, of which M is only one and needn't be the nearest, so a film's different bonds can give much the same products. Energies over the free gas include the strain of making room in a cell of fixed volume, which a surface would spare, and which can outweigh the bonds' own energies in a dense film or for a large molecule. The molecule reacts alone, inside the film. A second molecule, a surface, a charge or a radical can lower the barrier greatly. Other reactions, as where H goes to an atom that isn't bonded to M, weren't searched, and may be easier or end lower. These products too may lie lower once they have moved further apart. The top is the path's highest saddle, and the barrier counts from the lowest minimum found before it, which is usually the intact molecule near the bond or bound to M. Its way through the film to that minimum isn't included, and may be the slower step. The potential also proposed other forms of the molecule and of the products near the path's two ends, and the ways between those and the path weren't followed. The energy of reaction is that of the products' lowest form found. Where the film relaxed lower once the gas was taken away, energies count from that. Rates are for one bond, by harmonic transition-state theory, with no tunnelling or back reaction. Only the molecule, M, X and X's own H vibrate, none more softly than 60 cm⁻¹. A prefactor goes with the barrier as given, and so holds the zero-point term. The rate at 1 bar is the rate once there times the chance that a molecule is there, in equilibrium with an ideal gas, and free energies have each gas at 1 bar. The film needn't last at these temperatures.", "search": "The cells have 403 such bonds. The potential searched 24 at random, and 24 more whose tops or products were their cell's lowest in a quicker look at the rest. At the random ones it found a saddle at 16, products that didn't last at 6, no path at 1 and other bonds reacting too or instead at 1. Those counts aren't DFT's.", "summary_eV": {"the lowest top over the free gas": {"r²SCAN+rVV10": -0.1, "r²SCAN": 0.22, "rev-vdW-DF2": 0.04, "PBE0-D3(BJ)": -0.04, "note": "M and X stay bonded."}, "the barrier at the bond with the lowest top": {"r²SCAN+rVV10": 1.05, "r²SCAN": 1.07, "rev-vdW-DF2": 1.04, "PBE0-D3(BJ)": 1.11, "note": "M and X stay bonded."}, "the lowest energy of reaction": {"r²SCAN+rVV10": -0.49, "r²SCAN": -0.15, "rev-vdW-DF2": -0.31, "PBE0-D3(BJ)": -0.46, "note": "M and X stay bonded."}, "a typical top over the free gas": {"r²SCAN+rVV10": 1.56, "r²SCAN": 1.89, "rev-vdW-DF2": 1.68, "PBE0-D3(BJ)": 1.58, "note": "It's over 3 bonds. M and X stay bonded at 1 of them. A doubt at one of them: With the gas taken from the path's start, the film relaxes to a form 0.28 eV over its first, so energies over the bare film may be too high by as much, and the barrier off by as much. The path's own end is only 0.01 eV under its top, so the way on to the products' lowest form may pass higher. A doubt at one of them: The path's own end is only 0.16 eV under its top, so the way on to the products' lowest form may pass higher. A doubt at one of them: With the gas taken from the path's start, the film relaxes to a form 1.56 eV over its first, so energies over the bare film may be too high by as much, and the barrier off by as much. The path's own end is only 0.02 eV under its top, so the way on to the products' lowest form may pass higher."}, "a typical barrier": {"note": "None is given at a metal, where it would mostly measure dragging a bound molecule from another cation to a crowded bond."}}, "methods_agree_on": {"the sign of the lowest energy of reaction": true, "the sign of a typical energy of reaction": true, "the order of the bonds' tops": true, "the order of their energies of reaction": true}, "bonds": [{"cell": 1, "atoms_M_and_X": [13, 31], "chosen_for": "being typical", "outcome": "The path has one saddle. With the rest of the film held, the reacting atoms have no unstable vibration at the top, so their softest stands in for it, and any rate is rougher. The products' lowest form is 0.47 eV under the path's own end.", "over_the_free_gas_and_the_bare_film_eV": {"top": {"r²SCAN+rVV10": 1.73, "r²SCAN": 2.06, "rev-vdW-DF2": 1.85, "PBE0-D3(BJ)": 1.76}}, "r²SCAN+rVV10": {"zero-point_energies_to_add_eV": {"before the top": 0.16, "top": 0.06, "products": 0.08}, "bare_film": {"M's_neighbours_Å": "O 2.19, O 2.31, O 2.57, O 2.68, O 2.71, O 2.75, O 2.91", "X's_neighbours_Å": "Si 1.64, La 2.44, La 2.67, La 2.68", "angles_at_X_from_M_degrees": [88, 102, 105], "distances_Å": {"M–X": 2.68}, "Bader_charges": {"M": 2.19, "X": -1.54}, "gap_at_Γ_eV": {"r²SCAN+rVV10": 4.9, "PBE0-D3(BJ)": 6.96}}, "before the top": {"distances_Å": {"M–X": 5.16, "M–Y": 2.42, "Y–H": 1.02, "X–H": 2.29}, "Bader_charges": {"M": 2.2, "X": -1.53, "Y": -1.38, "H": 0.46}, "other_bonds_changed": {"made": {"La–O": 4, "La–O(X)": 1, "La(M)–O": 2}, "parted": {"La–O(X)": 2, "La–O": 3, "La(M)–O": 2}}, "gap_at_Γ_eV": {"r²SCAN+rVV10": 4.67, "PBE0-D3(BJ)": 6.82}}, "top": {"distances_Å": {"M–X": 4.34, "M–Y": 2.3, "Y–H": 1.58, "X–H": 1.06}, "Bader_charges": {"M": 2.2, "X": -1.5, "Y": -1.39, "H": 0.61}, "other_bonds_changed": {"made": {"La–O": 4, "La–O(X)": 1, "La(M)–O": 2, "La–N(Y)": 1}, "parted": {"La–O(X)": 2, "La–O": 2, "La(M)–O": 2}}, "gap_at_Γ_eV": {"r²SCAN+rVV10": 4.56, "PBE0-D3(BJ)": 6.61}}, "products": {"distances_Å": {"M–X": 4.63, "M–Y": 2.33, "Y–H": 3.26, "X–H": 1.03}, "Bader_charges": {"M": 2.19, "X": -1.52, "Y": -1.39, "H": 0.67}, "other_bonds_changed": {"made": {"La–O": 4, "La–O(X)": 1, "La(M)–O": 2, "La–N(Y)": 1}, "parted": {"La–O(X)": 2, "La–O": 3, "La(M)–O": 2}}, "gap_at_Γ_eV": {"r²SCAN+rVV10": 4.35, "PBE0-D3(BJ)": 6.42}}, "rates": {"25 °C": {"log10_prefactor_per_s": 14.2, "log10_rate_at_1_bar_per_s": -25.6, "its_range_over_the_methods": [-31.1, -25.6]}, "400 °C": {"log10_prefactor_per_s": 13.4, "log10_rate_at_1_bar_per_s": -9.1, "its_range_over_the_methods": [-11.5, -9.1]}, "900 °C": {"log10_prefactor_per_s": 13.2, "log10_rate_at_1_bar_per_s": -3.3, "its_range_over_the_methods": [-4.7, -3.3]}}}, "doubts": ["Some of these results are doubtful; see the notes after them."], "notes_on_the_results": {"doubts": ["With the gas taken from the path's start, the film relaxes to a form 0.28 eV over its first, so energies over the bare film may be too high by as much, and the barrier off by as much.", "The path's own end is only 0.01 eV under its top, so the way on to the products' lowest form may pass higher."]}}, {"cell": 1, "atoms_M_and_X": [18, 65], "chosen_for": "being typical", "outcome": "The path has one saddle. The barrier counts from another minimum of the molecule's, which lies 0.04 eV under the path's start. The products' lowest form is 0.48 eV under the path's own end. M and X stay bonded in the products.", "over_the_free_gas_and_the_bare_film_eV": {"before the top": {"r²SCAN+rVV10": 0.1, "r²SCAN": 0.42, "rev-vdW-DF2": 0.27, "PBE0-D3(BJ)": 0.09}, "top": {"r²SCAN+rVV10": 1.67, "r²SCAN": 1.99, "rev-vdW-DF2": 1.77, "PBE0-D3(BJ)": 1.63}, "products": {"r²SCAN+rVV10": 1.05, "r²SCAN": 1.38, "rev-vdW-DF2": 1.19, "PBE0-D3(BJ)": 1.0}}, "barrier_eV": {"r²SCAN+rVV10": 1.57, "r²SCAN": 1.57, "rev-vdW-DF2": 1.5, "PBE0-D3(BJ)": 1.54}, "r²SCAN+rVV10": {"zero-point_energies_to_add_eV": {"before the top": 0.14, "top": 0.07, "products": 0.05}, "top's_imaginary_wavenumber_with_the_rest_of_the_film_held_per_cm": 200, "bare_film": {"M's_neighbours_Å": "O 2.39, O 2.41, O 2.43, O 2.44, O 2.45, O 2.54, O 2.64, O 3.03", "X's_neighbours_Å": "Si 1.64, La 2.52, La 2.64, La 2.86", "angles_at_X_from_M_degrees": [94, 98, 113], "distances_Å": {"M–X": 2.64}, "Bader_charges": {"M": 2.22, "X": -1.56}, "gap_at_Γ_eV": {"r²SCAN+rVV10": 4.9, "PBE0-D3(BJ)": 6.96}}, "before the top": {"distances_Å": {"M–X": 2.59, "M–Y": 2.53, "Y–H": 1.02, "X–H": 3.86}, "Bader_charges": {"M": 2.21, "X": -1.55, "Y": -1.32, "H": 0.46}, "gap_at_Γ_eV": {"r²SCAN+rVV10": 4.9, "PBE0-D3(BJ)": 7.08}}, "top": {"distances_Å": {"M–X": 2.77, "M–Y": 2.5, "Y–H": 2.15, "X–H": 0.98}, "Bader_charges": {"M": 2.19, "X": -1.47, "Y": -1.48, "H": 0.61}, "other_bonds_changed": {"made": {"La–N(Y)": 1, "O–Si": 1}}, "gap_at_Γ_eV": {"r²SCAN+rVV10": 4.25, "PBE0-D3(BJ)": 6.29}}, "products": {"distances_Å": {"M–X": 2.74, "M–Y": 2.46, "Y–H": 3.72, "X–H": 1.05}, "Bader_charges": {"M": 2.21, "X": -1.52, "Y": -1.45, "H": 0.66}, "other_bonds_changed": {"made": {"La–N(Y)": 1, "O–Si": 1}, "parted": {"La–O(X)": 1, "La–O": 2}}, "gap_at_Γ_eV": {"r²SCAN+rVV10": 4.12, "PBE0-D3(BJ)": 6.15}}, "rates": {"25 °C": {"log10_prefactor_per_s": 13.8, "log10_rate_once_there_per_s": -12.7, "log10_rate_at_1_bar_per_s": -24.7, "its_range_over_the_methods": [-30.1, -24.0], "free_energy_of_reaction_eV": 1.57}, "400 °C": {"log10_prefactor_per_s": 13.4, "log10_rate_once_there_per_s": 1.6, "log10_rate_at_1_bar_per_s": -8.5, "its_range_over_the_methods": [-10.9, -8.2], "free_energy_of_reaction_eV": 2.21}, "900 °C": {"log10_prefactor_per_s": 13.3, "log10_rate_once_there_per_s": 6.5, "log10_rate_at_1_bar_per_s": -2.8, "its_range_over_the_methods": [-4.1, -2.6], "free_energy_of_reaction_eV": 3.02}}}, "doubts": ["Some of these results are doubtful; see the notes after them."], "notes_on_the_results": {"doubts": ["The path's own end is only 0.16 eV under its top, so the way on to the products' lowest form may pass higher."]}}, {"cell": 2, "atoms_M_and_X": [8, 70], "chosen_for": "being typical", "outcome": "The path has one saddle. The products' lowest form is 0.29 eV under the path's own end.", "over_the_free_gas_and_the_bare_film_eV": {"before the top": {"r²SCAN+rVV10": 0.84, "r²SCAN": 1.17, "rev-vdW-DF2": 0.97, "PBE0-D3(BJ)": 0.93}, "top": {"r²SCAN+rVV10": 1.27, "r²SCAN": 1.6, "rev-vdW-DF2": 1.42, "PBE0-D3(BJ)": 1.37}, "products": {"r²SCAN+rVV10": 0.94, "r²SCAN": 1.28, "rev-vdW-DF2": 1.08, "PBE0-D3(BJ)": 0.98}}, "barrier_eV": {"r²SCAN+rVV10": 0.43, "r²SCAN": 0.43, "rev-vdW-DF2": 0.45, "PBE0-D3(BJ)": 0.44}, "r²SCAN+rVV10": {"zero-point_energies_to_add_eV": {"before the top": 0.14, "top": 0.0, "products": 0.1}, "top's_imaginary_wavenumber_with_the_rest_of_the_film_held_per_cm": 216, "bare_film": {"M's_neighbours_Å": "O 2.42, O 2.43, O 2.51, O 2.52, O 2.52, O 2.65, O 2.66, O 2.90", "X's_neighbours_Å": "Si 1.60, La 2.43, La 2.67", "angles_at_X_from_M_degrees": [108, 157], "distances_Å": {"M–X": 2.43}, "Bader_charges": {"M": 2.26, "X": -1.55}, "gap_at_Γ_eV": {"r²SCAN+rVV10": 4.51, "PBE0-D3(BJ)": 6.59}}, "before the top": {"distances_Å": {"M–X": 4.14, "M–Y": 3.09, "Y–H": 1.04, "X–H": 1.77}, "Bader_charges": {"M": 2.22, "X": -1.54, "Y": -1.37, "H": 0.5}, "other_bonds_changed": {"made": {"La–O": 14, "La–N(Y)": 1, "La(M)–O": 1, "La–O(X)": 1}, "parted": {"La–O": 10, "La(M)–O": 1, "La–O(X)": 1}}, "gap_at_Γ_eV": {"r²SCAN+rVV10": 4.55, "PBE0-D3(BJ)": 6.64}}, "top": {"distances_Å": {"M–X": 3.68, "M–Y": 2.87, "Y–H": 1.42, "X–H": 1.12}, "Bader_charges": {"M": 2.23, "X": -1.51, "Y": -1.4, "H": 0.61}, "other_bonds_changed": {"made": {"La–O": 14, "La–N(Y)": 1, "La–O(X)": 1}, "parted": {"La–O": 9, "La(M)–O": 1, "La–O(X)": 1}}, "gap_at_Γ_eV": {"r²SCAN+rVV10": 4.56, "PBE0-D3(BJ)": 6.63}}, "products": {"distances_Å": {"M–X": 3.76, "M–Y": 2.78, "Y–H": 3.82, "X–H": 1.01}, "Bader_charges": {"M": 2.21, "X": -1.52, "Y": -1.44, "H": 0.68}, "other_bonds_changed": {"made": {"La–O": 12, "La–N(Y)": 2, "La–O(X)": 1}, "parted": {"La–O": 9, "La(M)–O": 1, "La–O(X)": 1}}, "gap_at_Γ_eV": {"r²SCAN+rVV10": 4.52, "PBE0-D3(BJ)": 6.5}}, "rates": {"25 °C": {"log10_prefactor_per_s": 15.1, "log10_rate_once_there_per_s": 7.8, "log10_rate_at_1_bar_per_s": -16.6, "its_range_over_the_methods": [-22.3, -16.6], "free_energy_of_reaction_eV": 1.51}, "400 °C": {"log10_prefactor_per_s": 13.9, "log10_rate_once_there_per_s": 10.7, "log10_rate_at_1_bar_per_s": -5.0, "its_range_over_the_methods": [-7.5, -5.0], "free_energy_of_reaction_eV": 2.17}, "900 °C": {"log10_prefactor_per_s": 13.6, "log10_rate_once_there_per_s": 11.8, "log10_rate_at_1_bar_per_s": -0.8, "its_range_over_the_methods": [-2.2, -0.8], "free_energy_of_reaction_eV": 3.0}}}, "doubts": ["Some of these results are doubtful; see the notes after them."], "notes_on_the_results": {"doubts": ["With the gas taken from the path's start, the film relaxes to a form 1.56 eV over its first, so energies over the bare film may be too high by as much, and the barrier off by as much.", "The path's own end is only 0.02 eV under its top, so the way on to the products' lowest form may pass higher."]}}, {"cell": 2, "atoms_M_and_X": [16, 63], "chosen_for": "a low top", "outcome": "The path has one saddle. M and X stay bonded in the products.", "over_the_free_gas_and_the_bare_film_eV": {"before the top": {"r²SCAN+rVV10": -0.02, "r²SCAN": 0.3, "rev-vdW-DF2": 0.14, "PBE0-D3(BJ)": -0.03}, "top": {"r²SCAN+rVV10": 0.23, "r²SCAN": 0.56, "rev-vdW-DF2": 0.39, "PBE0-D3(BJ)": 0.24}, "products": {"r²SCAN+rVV10": -0.49, "r²SCAN": -0.15, "rev-vdW-DF2": -0.31, "PBE0-D3(BJ)": -0.46}}, "barrier_eV": {"r²SCAN+rVV10": 0.25, "r²SCAN": 0.26, "rev-vdW-DF2": 0.25, "PBE0-D3(BJ)": 0.27}, "r²SCAN+rVV10": {"zero-point_energies_to_add_eV": {"before the top": 0.13, "top": -0.02, "products": 0.08}, "top's_imaginary_wavenumber_with_the_rest_of_the_film_held_per_cm": 860, "bare_film": {"M's_neighbours_Å": "O 2.36, O 2.36, O 2.38, O 2.42, O 2.58, O 2.65, O 2.69", "X's_neighbours_Å": "La 2.29, La 2.36, La 2.37", "angles_at_X_from_M_degrees": [109, 110], "distances_Å": {"M–X": 2.36}, "Bader_charges": {"M": 2.18, "X": -1.33}, "gap_at_Γ_eV": {"r²SCAN+rVV10": 4.51, "PBE0-D3(BJ)": 6.59}}, "before the top": {"distances_Å": {"M–X": 2.48, "M–Y": 2.52, "Y–H": 1.03, "X–H": 1.96}, "Bader_charges": {"M": 2.19, "X": -1.33, "Y": -1.42, "H": 0.46}, "other_bonds_changed": {"made": {"La–N(Y)": 1}}, "gap_at_Γ_eV": {"r²SCAN+rVV10": 4.57, "PBE0-D3(BJ)": 6.61}}, "top": {"distances_Å": {"M–X": 2.73, "M–Y": 2.45, "Y–H": 1.3, "X–H": 1.21}, "Bader_charges": {"M": 2.19, "X": -1.33, "Y": -1.46, "H": 0.53}, "other_bonds_changed": {"made": {"La–N(Y)": 1}}, "gap_at_Γ_eV": {"r²SCAN+rVV10": 4.36, "PBE0-D3(BJ)": 6.32}}, "products": {"distances_Å": {"M–X": 2.66, "M–Y": 2.54, "Y–H": 2.88, "X–H": 0.98}, "Bader_charges": {"M": 2.2, "X": -1.35, "Y": -1.42, "H": 0.6}, "other_bonds_changed": {"made": {"La–N(Y)": 2}, "parted": {"La–O": 1}}, "gap_at_Γ_eV": {"r²SCAN+rVV10": 4.18, "PBE0-D3(BJ)": 6.2}}, "rates": {"25 °C": {"log10_prefactor_per_s": 15.1, "log10_rate_once_there_per_s": 10.9, "log10_rate_at_1_bar_per_s": 1.4, "its_range_over_the_methods": [-4.1, 1.4], "free_energy_of_reaction_eV": 0.04}, "400 °C": {"log10_prefactor_per_s": 14.0, "log10_rate_once_there_per_s": 12.1, "log10_rate_at_1_bar_per_s": 3.2, "its_range_over_the_methods": [0.8, 3.2], "free_energy_of_reaction_eV": 0.64}, "900 °C": {"log10_prefactor_per_s": 13.7, "log10_rate_once_there_per_s": 12.6, "log10_rate_at_1_bar_per_s": 4.1, "its_range_over_the_methods": [2.7, 4.1], "free_energy_of_reaction_eV": 1.39}}}}, {"cell": 3, "atoms_M_and_X": [12, 85], "chosen_for": "a low top and low products", "outcome": "The path has one saddle. With the rest of the film held, the reacting atoms have no unstable vibration at the top, so their softest stands in for it, and any rate is rougher. M and X stay bonded in the products.", "over_the_free_gas_and_the_bare_film_eV": {"before the top": {"r²SCAN+rVV10": -1.15, "r²SCAN": -0.85, "rev-vdW-DF2": -1.0, "PBE0-D3(BJ)": -1.15}, "top": {"r²SCAN+rVV10": -0.1, "r²SCAN": 0.22, "rev-vdW-DF2": 0.04, "PBE0-D3(BJ)": -0.04}, "products": {"r²SCAN+rVV10": -0.38, "r²SCAN": -0.06, "rev-vdW-DF2": -0.2, "PBE0-D3(BJ)": -0.36}}, "barrier_eV": {"r²SCAN+rVV10": 1.05, "r²SCAN": 1.07, "rev-vdW-DF2": 1.04, "PBE0-D3(BJ)": 1.11}, "r²SCAN+rVV10": {"zero-point_energies_to_add_eV": {"before the top": 0.11, "top": 0.0, "products": 0.05}, "bare_film": {"M's_neighbours_Å": "O 2.16, O 2.36, O 2.58, O 2.64, O 2.74, O 2.79", "X's_neighbours_Å": "La 2.16, La 2.29, La 2.64", "angles_at_X_from_M_degrees": [127, 138], "distances_Å": {"M–X": 2.16}, "Bader_charges": {"M": 2.17, "X": -1.31}, "gap_at_Γ_eV": {"r²SCAN+rVV10": 4.59, "PBE0-D3(BJ)": 6.68}}, "before the top": {"distances_Å": {"M–X": 2.18, "M–Y": 2.67, "Y–H": 1.03, "X–H": 2.97}, "Bader_charges": {"M": 2.18, "X": -1.31, "Y": -1.31, "H": 0.45}, "gap_at_Γ_eV": {"r²SCAN+rVV10": 4.73, "PBE0-D3(BJ)": 6.82}}, "top": {"distances_Å": {"M–X": 2.45, "M–Y": 2.48, "Y–H": 1.62, "X–H": 1.05}, "Bader_charges": {"M": 2.21, "X": -1.35, "Y": -1.43, "H": 0.56}, "gap_at_Γ_eV": {"r²SCAN+rVV10": 3.86, "PBE0-D3(BJ)": 5.85}}, "products": {"distances_Å": {"M–X": 2.36, "M–Y": 2.47, "Y–H": 2.83, "X–H": 0.98}, "Bader_charges": {"M": 2.21, "X": -1.33, "Y": -1.42, "H": 0.6}, "Y's_neighbours_Å": "H 1.03, H 1.03, La 2.47, La 2.62", "other_bonds_changed": {"made": {"La–N(Y)": 1}, "parted": {"La–O": 1}}, "gap_at_Γ_eV": {"r²SCAN+rVV10": 3.91, "PBE0-D3(BJ)": 5.96}}, "rates": {"25 °C": {"log10_prefactor_per_s": 14.5, "log10_rate_once_there_per_s": -3.2, "log10_rate_at_1_bar_per_s": -3.2, "its_range_over_the_methods": [-4.3, -3.1], "free_energy_of_reaction_eV": 0.11}, "400 °C": {"log10_prefactor_per_s": 13.6, "log10_rate_once_there_per_s": 5.7, "log10_rate_at_1_bar_per_s": 5.5, "its_range_over_the_methods": [3.4, 5.5], "free_energy_of_reaction_eV": 0.69}, "900 °C": {"log10_prefactor_per_s": 13.3, "log10_rate_once_there_per_s": 8.8, "log10_rate_at_1_bar_per_s": 5.7, "its_range_over_the_methods": [4.3, 5.7], "free_energy_of_reaction_eV": 1.41}}}}, {"cell": 3, "atoms_M_and_X": [15, 85], "chosen_for": "a low top", "no_result": "r²SCAN+rVV10 gave no result here. The products fell back."}], "run_times": ["r²SCAN+rVV10 relaxation of the film alone, in VASP, 3 runs (110 atoms): 386 to 2,572 s each on 16 vCPUs (AMD EPYC, Intel Xeon).", "a search for the reaction's paths with the learned potential PET-MAD and D3(BJ), 3 runs (114 atoms): 5,009 to 8,068 s each on 8 vCPUs (AMD EPYC, Intel Xeon).", "r²SCAN+rVV10 search for the saddle and its two sides, in VASP, with the learned potential PET-MAD choosing the steps, 6 runs (114 atoms): 1,535 to 8,934 s each on 16 vCPUs (AMD EPYC, Intel Xeon).", "r²SCAN+rVV10 relaxation of the products, in VASP, with the learned potential PET-MAD choosing the steps, 6 runs (114 atoms): 460 to 922 s each on 16 vCPUs (AMD EPYC).", "single points in r²SCAN+rVV10, then rev-vdW-DF2, then r²SCAN, then PBE0-D3(BJ), in VASP, 19 runs (4 to 114 atoms): 165 to 12,390 s each on 16 vCPUs (AMD EPYC, Intel Xeon).", "r²SCAN+rVV10 vibrations of the reacting atoms, by finite differences, in VASP, 20 runs (110 to 114 atoms): 1,700 to 8,038 s each on 16 vCPUs (AMD EPYC, Intel Xeon).", "r²SCAN+rVV10 single points with no spin, opposed spins and as a triplet, in VASP, 10 runs (114 atoms): 1,540 to 3,151 s each on 16 vCPUs (AMD EPYC, Intel Xeon).", "r²SCAN+rVV10 relaxation of the film once the gas is taken out, in VASP, with the learned potential PET-MAD choosing the steps, 5 runs (110 atoms): 678 to 2,862 s each on 16 vCPUs (AMD EPYC).", "r²SCAN+rVV10 relaxation and vibrations of the free gas, in VASP (4 atoms): 650 s on 16 vCPUs (Intel Xeon)."]}